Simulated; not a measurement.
{"formula": "Zn3Mn3(AsO4)4", "space_group": "P2_1/c", "property": "effective masses", "method": {"name": "r²SCAN+U without spin–orbit coupling or phonons, as the bare bands' conductivity masses, averaged over each edge's carriers at 300 K", "program": "The DFT code and BoltzTraP2 26.3.1"}, "notes": ["A carrier's mass is the harmonic mean over directions.", "The distance to the next band is the least at one k-point, among the states within 0.1 eV of the edge.", "The moments are held in their order, which a real crystal may have lost at 300 K. Another order, even of nearly the same energy, can halve or double a heavy mass.", "Values are capped at 50 mₑ. A heavier mass is only rough, and the interpolation's noise can make it far too light.", "These masses can depend strongly on the U, and with the same U two codes differed by a quarter in one of our tests. Real carriers in such a crystal may hop as small polarons, which are left out.", "The remaining notes are on the crystal's structure and ground state.", "In our tests on oxides of divalent Mn or Ni, the gap in r²SCAN with a U was mostly too narrow, by up to 1.8 eV.", "r²SCAN+U can choose the wrong magnetic order, or give one to a crystal that really has none."], "caution": "Some of these results are doubtful; see the notes after them.", "structure": {"cell": {"a": 8.439, "b": 5.286, "c": 15.87, "beta": 109.5}, "sites": [["Zn", "2a", 0, 0, 0], ["Zn", "4e", 0.2867, 0.0887, 0.2774], ["Mn", "2d", 0.5, 0, 0.5], ["Mn", "4e", 0.2118, 0.5317, 0.3775], ["As", "4e", 0.0323, -0.0017, 0.6437], ["As", "4e", 0.4149, 0.5201, 0.6084], ["O", "4e", 0.0089, 0.6838, 0.6224], ["O", "4e", 0.0822, 0.1807, 0.5713], ["O", "4e", 0.1579, 0.5862, 0.8462], ["O", "4e", 0.1787, 0.0686, 0.745], ["O", "4e", 0.2532, 0.5935, 0.5151], ["O", "4e", 0.3831, 0.5845, 0.7037], ["O", "4e", 0.4266, 0.2291, 0.8943], ["O", "4e", 0.4942, 0.7416, 0.8985]], "relaxed_in": "r²SCAN+U (U = 1.7 eV on Mn)", "starting_structure": "a calculated one from the Materials Project"}, "values": {"electron_mass_mₑ": 0.39, "electron_masses_by_direction_mₑ": {"normal to the ab plane": 0.38, "along b": 0.39, "along a": 0.39}, "electron_density_of_states_mass_mₑ": 0.38, "effective_density_of_conduction_states_at_300_K_per_cm3": 5.9e+18, "distance_to_the_next_conduction_band_of_its_spin_eV": 0.81, "hole_mass_mₑ": 39, "hole_masses_by_direction_mₑ": {"along b": 30, "at 9° from c": 30, "at 9° from the normal to the bc plane": "over 50"}, "hole_density_of_states_mass_mₑ": 18, "effective_density_of_valence_states_at_300_K_per_cm3": 1.9e+21, "distance_to_the_next_valence_band_of_its_spin_eV": 0.0}, "ground_state": {"method": "r²SCAN+U", "program": "dft", "energy_above_hull_meV_per_atom": 37, "magnetic_order": "antiferromagnetic"}, "notes_on_the_results": {"notes": ["Holes: 29.7 mₑ along b, 30.3 at 9° from c and 93 at 9° from the normal to the bc plane, with a harmonic mean of 38.8. Their density-of-states mass, with all bands and valleys, is 18.1 mₑ. Two bands of one spin meet at the edge, to within 5 meV.", "The magnetic cell is twice as large as the crystal's primitive cell. That folds the bands, so the next band can be the same one, brought from another wavevector.", "A check of the slopes at some points suggests that the interpolation makes the holes about 8% too heavy."], "on_the_method": {"known_error": "We have no test on magnets or on bands as narrow as its holes', whose masses depend strongly on the functional and the U, and whose real carriers often hop as small polarons."}}, "run_times": {"this_property": ["r²SCAN+U single point with band energies, 12 runs (104 atoms, 36 k-points, spin-polarised): from 1.8 min (bands at 1 k-point) to 38 min (bands at 104 k-points) on 16 vCPUs, summing to 4.3 h.", "BoltzTraP2, band interpolation and Boltzmann transport (104 atoms, 16 bands, 317 irreducible k-points): 6 s on 4 vCPUs (AMD EPYC).", "Together these used 68 vCPU-hours."]}}